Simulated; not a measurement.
{"formula": "La2NiRh3Ga4", "space_group": "P-4m2", "property": "Bader charges", "method": {"name": "r²SCAN, with Bader's analysis of the density", "program": "our DFT code", "known_error": "In our tests on over 100 crystals, our DFT code's and VASP's mean charges of an element differed by 0.01 e in the median, and by about 0.3 e at most, in perchlorates, where our DFT code's match a calculation with all the electrons."}, "notes": ["Sites are numbered by element in the order of the structure's list, and are given only where an element's atoms differ by 0.05 e or more.", "A Bader charge is not an oxidation state: in a salt it's usually smaller, and in an alloy it also counts how the atoms share the space.", "Our own script averages the atoms' charges, and gives any maximum of the density on a bond between two like atoms of a non-metal or metalloid to those atoms.", "Electrons between the atoms, as in an electride, count as an atom's unless the density has a maximum there."], "caution": "The crystal's structure or ground state is in some doubt; see the notes after the results.", "values": {"mean_charges_e": {"La": 1.59, "Ni": -0.41, "Rh": -1.1, "Ga": 0.13}, "charges_of_unlike_sites_e": {"Rh1": -0.92, "Rh2": -1.19, "Ga1": 0.24, "Ga2": 0.24, "Ga3": 0.02}, "mean_basin_volumes_Å3": {"La": 21.2, "Ni": 15.6, "Rh": 21.8, "Ga": 15.4}}, "structure": {"cell": {"a": 4.262, "c": 10.191}, "sites": [["La", "2g", 0, 0.5, 0.2432], ["Ni", "1a", 0, 0, 0], ["Rh", "1b", 0.5, 0.5, 0], ["Rh", "2g", 0, 0.5, 0.6316], ["Ga", "1c", 0.5, 0.5, 0.5], ["Ga", "1d", 0, 0, 0.5], ["Ga", "2g", 0, 0.5, 0.8804]], "relaxed_in": "r²SCAN", "starting_structure": "a calculated one from the Alexandria database"}, "ground_state": {"method": "r²SCAN", "program": "our DFT code", "energy_above_hull_meV_per_atom": 40, "magnetic_order": "ferromagnetic", "kind_of_order_is_decided_in_this_method": false}, "notes_on_the_results": {"notes": ["The remaining notes are on the crystal's structure and ground state.", "The magnetic order is undecided, since the lowest states are too close to rank with confidence. DFT often gives a metal weak moments that the real one lacks, so this one's may not be real."]}, "run_times": {"this_property": ["Our DFT code, r²SCAN single point with Bader charges (10 atoms, 486 k-points, spin-polarised): 56 s on 16 vCPUs (AMD EPYC)."]}}